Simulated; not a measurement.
{"material": "amorphous B₇₃H₂₇ at 1.311 g/cm³", "family": "covalent amorphous films", "design": {"base": "B", "second": "H", "second_percent": 27, "third": null, "third_percent": 0, "fourth": null, "fourth_percent": 0, "packing": 62}, "nominal_atomic_percent": {"B": 73.0, "H": 27.0}, "method": "One cell of this glass, which learned potentials quenched from the melt and DFT then relaxed. One cell's values scatter about the glass's. Springs hindered gas molecules from forming while it was hot, and where there is Si they also hinder any O from bonding to C or H. The density is an input. So fast a quench leaves far more dangling bonds than a real film has, and the composition may really crystallise or unmix. VASP then calculated the cells in r²SCAN+rVV10 at one k-point, without spin. A cell counts as relaxed if no force is over 0.15 eV/Å. A learned potential proposes how the ions follow a strain or a field, and directions in which it slides are pinned. That can leave one cell's modulus a fifth too high. The moduli are Voigt's averages, an upper bound. Neighbours are counted within 0.4 Å of the sum of their covalent radii but not across four-membered rings, and their means are over the atoms other than hydrogen. The mean bond length averages each kind of bond's median, and leaves out bonds to hydrogen. The formation energy is from the elements' crystals and molecules, whose runs had their own cutoff and k-meshes, with no correction. The electrons' responses are plain r²SCAN's. The spectrum is of independent electrons on a finer mesh, with the empty bands raised by HSE06's shift. The index is at 633 nm, from ε∞ in a finite field, with that spectrum's dispersion. A defect's absorption can pull a cell's index below √ε∞.", "check_against_measurements": {"summary": "Against measurements on deposited films, at their measured densities, this method's mean error, and its root-mean-square error in a change, were: Young's modulus 15% high and 31% (9 cases, and 4 with no value); index 31% high and 76% (10 cases, and 7 with no value); dielectric constant κ 4% low and 23% (13 cases, and 1 with no value). Over amorphous materials of all sorts, they were 1% high and 2% for 50 bond lengths, and 1% high and 13% for 53 coordination numbers. The index did no better than predicting no change. No formation energy or thermal conductivity was compared.", "properties": {"Young's modulus": {"bar": "missed, with an error in a change of 31%, against a bar of 22% and 143% for predicting no change", "least_change_taken_as_resolved": "37%"}, "dielectric constant κ": {"bar": "missed, with an error in a change of 23%, against a bar of 15% and 40% for predicting no change", "least_change_taken_as_resolved": "27%"}, "mean bond length": {"bar": "missed, with an error in a change of 2.7% among films, against a bar of 2% and 22% for predicting no change", "least_change_taken_as_resolved": "4%"}, "mean coordination number": {"bar": "missed, with an error in a change of 13% (15% among films), against a bar of 10% and 69% for predicting no change", "least_change_taken_as_resolved": "17%"}}, "failed": {"refractive index": "an error in a change of 76%, against a bar of 3.5% and 18% for predicting no change"}}, "atoms_in_the_cell": {"B": 89, "H": 33}, "density_g_per_cm3": 1.311, "youngs_modulus_gpa": 62.915, "mean_coordination": 5.966, "mean_bond_length_angstrom": 1.788, "formation_energy_ev_per_atom": 0.133, "pressure_gpa": -0.594, "bulk_modulus_gpa": 33.536, "shear_modulus_gpa": 26.494, "hse06_gap_between_levels_at_gamma_ev": 0.732, "failures": ["It gave no response to a field. Its ε∞ was very uneven or far too large, as a level in the gap can make it, and is left out."], "structure_from_the_learned_potential": {"cubic_cell_side_angstrom": 10.803, "positions_angstrom": {"B": [[0.992, 5.397, 7.681], [1.157, 0.578, 8.35], [9.673, 0.382, 5.744], [4.349, 9.143, 0.198], [4.82, 10.296, 1.606], [3.776, 5.501, 8.633], [0.914, 9.923, 7.346], [4.643, 6.821, 9.17], [3.973, 9.218, 2.928], [3.547, 8.614, 7.935], [0.753, 9.106, 10.733], [6.339, 1.611, 7.519], [0.467, 10.394, 5.675], [3.518, 9.967, 4.412], [2.33, 3.785, 4.55], [5.731, 0.877, 10.196], [6.995, 1.525, 9.185], [5.288, 10.057, 9.714], [6.583, 1.745, 2.22], [0.903, 3.88, 7.029], [5.612, 2.646, 3.409], [3.56, 9.651, 9.372], [2.735, 7.595, 6.778], [2.953, 2.115, 4.615], [2.914, 0.595, 3.744], [9.849, 1.789, 6.741], [4.659, 1.026, 7.473], [5.944, 6.524, 10.26], [4.262, 0.631, 9.149], [0.929, 2.622, 4.431], [10.436, 10.518, 8.365], [4.5, 3.592, 0.7], [10.012, 9.83, 6.793], [10.572, 0.034, 0.517], [1.277, 6.952, 7.619], [3.02, 4.553, 0.69], [3.865, 0.97, 1.391], [10.016, 8.364, 10.64], [3.007, 3.831, 8.882], [1.713, 8.53, 7.832], [3.217, 10.003, 1.456], [1.791, 4.096, 10.27], [3.328, 1.696, 6.552], [1.882, 5.739, 0.054], [4.925, 2.346, 1.794], [9.088, 0.414, 7.464], [2.932, 0.529, 5.464], [4.723, 3.564, 9.633], [10.762, 2.993, 5.9], [6.982, 10.618, 9.623], [3.483, 3.334, 5.855], [4.512, 7.474, 10.786], [1.054, 0.028, 10.323], [3.408, 6.367, 0.957], [5.48, 5.207, 9.187], [4.23, 6.903, 7.447], [9.647, 10.589, 1.808], [2.124, 5.398, 9.108], [9.101, 9.886, 0.187], [4.427, 5.038, 1.574], [5.883, 1.09, 3.707], [6.278, 10.783, 2.417], [5.612, 0.941, 1.038], [2.371, 9.931, 2.981], [0.789, 4.275, 5.217], [10.272, 9.147, 1.281], [5.77, 4.812, 0.168], [2.408, 9.607, 10.662], [0.831, 2.072, 7.308], [3.103, 1.513, 10.755], [2.776, 5.899, 7.147], [2.518, 0.38, 9.625], [3.028, 6.768, 9.955], [6.016, 10.734, 6.992], [2.281, 4.518, 6.247], [2.533, 3.151, 7.383], [4.779, 10.729, 3.514], [10.298, 9.846, 9.827], [5.298, 6.426, 1.073], [4.144, 1.675, 3.225], [4.698, 10.03, 7.984], [7.457, 0.278, 8.008], [3.221, 3.145, 10.449], [6.429, 9.603, 8.325], [5.336, 2.091, 8.922], [10.341, 1.469, 8.391], [2.333, 8.249, 9.413], [0.399, 1.36, 5.661], [1.652, 0.578, 6.632]], "H": [[0.201, 5.234, 4.833], [0.903, 6.213, 0.508], [5.896, 6.892, 1.984], [4.632, 3.618, 5.941], [10.06, 9.342, 2.503], [3.502, 9.283, 5.384], [2.823, 6.948, 1.814], [9.502, 8.757, 6.689], [9.11, 0.326, 2.701], [5.139, 6.742, 6.697], [0.487, 2.401, 3.355], [1.354, 9.346, 3.044], [8.926, 0.43, 4.822], [7.032, 6.992, 10.163], [7.766, 2.302, 9.649], [6.159, 10.389, 5.86], [0.772, 9.737, 4.751], [2.642, 7.674, 5.6], [6.241, 4.961, 8.308], [2.69, 4.378, 3.586], [6.825, 4.329, 0.443], [7.844, 10.131, 10.697], [7.644, 2.181, 1.919], [10.024, 2.097, 9.343], [4.457, 8.143, 2.977], [6.767, 8.481, 8.163], [9.694, 7.281, 10.281], [6.721, 2.419, 6.726], [9.424, 2.941, 6.254], [0.731, 3.576, 10.354], [5.795, 3.711, 3.871], [7.109, 9.946, 2.523], [4.581, 4.926, 2.734]]}}, "structure_relaxed_by_dft": {"cubic_cell_side_angstrom": 10.803, "positions_angstrom": {"B": [[0.981, 5.461, 7.724], [1.167, 0.585, 8.319], [9.622, 0.434, 5.755], [4.352, 9.101, 0.084], [4.899, 10.277, 1.66], [3.786, 5.431, 8.603], [0.957, 9.987, 7.287], [4.648, 6.74, 9.159], [4.012, 9.204, 2.913], [3.652, 8.547, 7.862], [0.742, 9.341, 0.079], [6.336, 1.644, 7.558], [0.454, 10.5, 5.62], [3.5, 10.043, 4.322], [2.237, 3.714, 4.557], [5.742, 0.836, 10.215], [6.998, 1.536, 9.212], [5.325, 10.0, 9.703], [6.604, 1.764, 2.252], [0.854, 3.927, 7.065], [5.548, 2.604, 3.42], [3.526, 9.666, 9.216], [2.78, 7.574, 6.713], [3.058, 2.106, 4.593], [2.819, 0.677, 3.712], [9.81, 1.828, 6.781], [4.666, 1.043, 7.537], [5.931, 6.455, 10.283], [4.254, 0.615, 9.206], [0.631, 2.768, 4.453], [10.451, 10.505, 8.347], [4.456, 3.545, 0.74], [10.048, 9.856, 6.756], [10.696, 0.098, 0.571], [1.331, 7.009, 7.594], [2.98, 4.486, 0.688], [3.886, 0.901, 1.424], [10.079, 8.438, 10.72], [2.972, 3.734, 8.904], [1.824, 8.603, 7.724], [3.322, 9.916, 1.328], [1.772, 4.062, 10.241], [3.366, 1.633, 6.548], [1.887, 5.704, 0.028], [4.93, 2.322, 1.794], [9.097, 0.406, 7.474], [2.845, 0.593, 5.363], [4.654, 3.49, 9.641], [10.628, 3.106, 5.955], [6.996, 10.63, 9.629], [3.415, 3.316, 5.875], [4.495, 7.434, 10.73], [1.465, 0.233, 10.718], [3.393, 6.394, 0.95], [5.47, 5.117, 9.227], [4.264, 6.838, 7.422], [9.747, 0.112, 1.784], [2.154, 5.323, 9.093], [9.167, 9.93, 0.211], [4.409, 5.019, 1.559], [5.914, 1.01, 3.67], [6.416, 10.768, 2.357], [5.684, 0.912, 1.043], [2.418, 9.963, 2.834], [0.721, 4.337, 5.254], [10.235, 9.198, 1.428], [5.702, 4.785, 0.222], [2.445, 9.524, 10.569], [0.754, 2.124, 7.293], [2.883, 1.387, 0.045], [2.8, 5.878, 7.134], [2.54, 0.313, 9.467], [3.004, 6.723, 9.947], [6.034, 10.767, 7.002], [2.249, 4.497, 6.257], [2.502, 3.106, 7.371], [4.885, 10.601, 3.46], [10.279, 9.864, 9.804], [5.215, 6.428, 1.086], [4.198, 1.614, 3.292], [4.773, 10.011, 7.992], [7.485, 0.296, 8.014], [3.176, 3.022, 10.485], [6.484, 9.597, 8.323], [5.335, 2.057, 8.966], [10.357, 1.455, 8.41], [2.382, 8.181, 9.378], [0.293, 1.476, 5.619], [1.614, 0.707, 6.583]], "H": [[0.255, 5.37, 4.894], [0.908, 6.155, 0.516], [5.785, 6.931, 1.999], [4.566, 3.622, 5.898], [10.175, 8.746, 2.527], [3.294, 9.26, 5.193], [2.802, 6.978, 1.802], [9.568, 8.78, 6.591], [9.162, 0.42, 2.749], [5.19, 6.633, 6.703], [0.149, 2.639, 3.37], [1.375, 9.417, 2.881], [8.844, 0.439, 4.852], [7.023, 6.915, 10.191], [7.781, 2.289, 9.693], [6.154, 10.441, 5.862], [0.73, 9.901, 4.645], [2.703, 7.615, 5.523], [6.262, 4.885, 8.367], [2.599, 4.348, 3.614], [6.756, 4.305, 0.507], [7.9, 10.235, 10.741], [7.64, 2.281, 1.992], [10.02, 2.051, 9.377], [4.381, 8.091, 3.019], [6.89, 8.503, 8.107], [9.878, 7.339, 10.319], [6.722, 2.461, 6.777], [9.332, 3.012, 6.427], [0.705, 3.563, 10.376], [5.814, 3.62, 3.958], [7.272, 9.951, 2.422], [4.495, 4.889, 2.734]]}}, "run_times": ["melt and quenches on learned NEPs in LAMMPS, and an anneal on PET-MAD-S 1.6, 6 runs (122 atoms): 5,462 to 7,331 s each on 4 vCPUs (AMD EPYC).", "r²SCAN+rVV10 relaxation in VASP, 3 runs (122 atoms): 721 to 1,411 s each on 16 vCPUs (AMD EPYC, Intel Xeon).", "r²SCAN response to a field in VASP, 3 runs (122 atoms): 459 to 1,685 s each on 16 vCPUs (AMD EPYC, Intel Xeon).", "r²SCAN response to a field in VASP (again, by damped steps, as the Born charges had missed their sum rule), 3 runs (122 atoms): 1,265 to 2,223 s each on 16 vCPUs (AMD EPYC, Intel Xeon).", "r²SCAN+rVV10 force constants in VASP, 2 runs (122 atoms): 764 to 946 s each on 16 vCPUs (AMD EPYC).", "r²SCAN+rVV10 elastic constants in VASP, 3 runs (122 atoms): 873 to 2,315 s each on 16 vCPUs (AMD EPYC, Intel Xeon).", "HSE06 levels in VASP, 3 runs (122 atoms): 57 to 78 s each on 16 vCPUs (AMD EPYC, Intel Xeon).", "r²SCAN optical spectrum in VASP, 3 runs (122 atoms): 273 to 320 s each on 16 vCPUs (AMD EPYC, Intel Xeon).", "r²SCAN+rVV10 force constants in VASP, with no result: 449 s on 16 vCPUs (AMD EPYC)."]}